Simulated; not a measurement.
{"material": "amorphous Ta₅₀Zr₃₀La₂₀ oxide", "nominal_atomic_percent": {"La": 6.35, "O": 68.25, "Ta": 15.87, "Zr": 9.52}, "how_its_cells_were_made": "The learned potential PET-MAD-S 1.6 cooled 6 melts of about 99 atoms (starting temperature 4000 to 4500 K) at 88 to 99 K/ps, with its pressure corrected to DFT's, to 45% of their starting temperature, and then to 300 K in a few ps. VASP, in r²SCAN+rVV10 without spin, then relaxed each glass's atoms and volume at 0 K. Springs kept the hot anions from pairing. So fast a quench leaves more disorder than a real glass has, and the composition may really crystallise or unmix.", "cell": "Number 5 of 6. One cell's values scatter about the glass's.", "atoms_in_the_cell": {"La": 6, "O": 67, "Ta": 16, "Zr": 9}, "structure": {"method": "A learned potential's quench, last relaxed in r²SCAN+rVV10 by our DFT code.", "cubic_cell_side_angstrom": 11.076, "positions_angstrom": {"La": [[5.34, 10.64, 4.77], [6.61, 4.36, 9.94], [0.06, 2.94, 7.3], [10.37, 10.39, 8.41], [10.03, 10.49, 1.55], [3.02, 4.01, 3.88]], "O": [[4.81, 9.75, 2.55], [7.76, 10.55, 6.74], [1.01, 4.58, 5.39], [1.62, 1.94, 3.61], [9.47, 8.86, 3.5], [2.84, 2.22, 10.87], [2.57, 10.57, 0.89], [10.38, 5.88, 0.37], [8.51, 6.74, 2.13], [7.65, 3.35, 3.77], [10.69, 1.93, 5.35], [4.83, 10.1, 7.14], [10.13, 3.68, 3.26], [4.06, 5.99, 4.28], [9.05, 8.18, 6.27], [4.27, 3.74, 5.96], [6.5, 0.13, 8.91], [10.44, 10.39, 5.76], [7.41, 5.78, 8.44], [5.27, 3.55, 0.77], [10.28, 1.15, 3.07], [3.0, 11.04, 5.34], [1.02, 6.15, 7.77], [7.73, 9.73, 1.37], [1.44, 7.44, 9.96], [0.73, 7.7, 5.2], [3.66, 8.22, 0.6], [6.0, 7.4, 2.16], [10.1, 3.4, 0.85], [7.76, 4.43, 1.39], [3.83, 6.32, 7.05], [9.14, 0.24, 10.6], [4.62, 8.29, 4.72], [9.35, 1.4, 8.16], [1.69, 4.95, 10.28], [4.3, 4.37, 9.46], [6.16, 3.24, 7.77], [2.91, 10.83, 9.32], [2.18, 3.59, 7.82], [7.12, 9.01, 4.28], [1.75, 3.75, 1.77], [3.88, 1.5, 7.76], [6.45, 5.53, 5.47], [0.45, 1.48, 9.37], [10.24, 4.14, 9.27], [5.23, 3.0, 3.54], [0.55, 10.08, 10.49], [0.39, 1.28, 0.81], [5.88, 9.54, 10.57], [0.78, 9.98, 3.46], [4.52, 8.15, 8.97], [8.22, 0.45, 4.32], [6.1, 1.46, 5.9], [9.6, 5.68, 6.62], [2.18, 9.08, 7.48], [1.22, 0.57, 7.04], [2.04, 7.82, 2.56], [6.35, 7.85, 7.03], [10.73, 6.19, 3.19], [5.18, 0.68, 0.57], [3.66, 5.55, 1.72], [8.32, 2.75, 6.08], [10.95, 8.36, 1.41], [7.68, 2.29, 9.97], [7.87, 8.73, 8.82], [9.94, 7.14, 8.95], [7.42, 1.54, 1.59]], "Ta": [[0.1, 5.75, 9.72], [0.23, 6.08, 6.05], [1.83, 0.73, 10.51], [0.36, 2.57, 2.23], [8.43, 7.14, 7.8], [5.99, 9.25, 8.49], [8.72, 9.79, 5.31], [3.97, 3.36, 7.79], [7.56, 8.3, 2.56], [9.07, 2.14, 4.37], [6.55, 3.09, 2.08], [0.3, 8.05, 3.34], [9.58, 5.17, 1.92], [5.13, 6.82, 5.8], [4.45, 10.02, 0.79], [2.99, 10.89, 7.31]], "Zr": [[0.98, 0.35, 4.82], [3.24, 4.2, 0.27], [1.63, 8.62, 0.47], [7.03, 0.29, 10.91], [7.33, 1.48, 7.59], [6.3, 3.45, 5.43], [4.06, 7.3, 2.71], [9.74, 2.2, 10.28], [2.76, 7.45, 8.36]]}}, "density": {"method": "The volume that VASP's r²SCAN+rVV10 gave after the learned potential's quench.", "known_error": "It was 4% from the measured density (root mean square) in 45 oxide glasses and dense films.", "g_per_cm3": 6.87}, "thermal_conductivity": {"method": "Calculated by the harmonic theory of Allen and Feldman, in r²SCAN+rVV10 without spin, by our plane-wave PAW DFT code. That relaxed the cell's atoms again at its volume, to 0.003 eV/Å, and found its force constants by perturbation theory, at 500 eV and Γ. They were interpolated to 4×4×4 wavevectors, with the long-ranged forces of the Born charges. A mode's diffusivity sums its couplings to the others by the heat flux, and we gave that sum's delta function a Gaussian's standard deviation of 1.1 meV, which is four spacings of the lower half of the modes. The modes have Bose–Einstein statistics, and the structure is frozen at every temperature. Anharmonicity, the long free paths of sound waves, any electrons' heat and a film's interfaces are left out.", "known_error": "It usually reads low, and it failed its check on films. For about 55 bulk oxide glasses at room temperature, it gave a median 0.8 of the measured value, and 0.65 to 1.1 for eight in ten. About a quarter of those were measured as diffusivities, which we multiplied by our own heat capacities. For 19 oxide and nitride films the median was 0.8 too, but that range was 0.5 to 1.6, and it predicted the changes between one laboratory's films no better than assuming none. In–Zn and In–Ga–Zn oxides read 0.45 to 0.75, and no oxide of Hf or Zr could be checked. Other temperatures are nearly unchecked, and the cold values can be much lower still, as Si₃N₄'s was at 100 K.", "cautions": ["Some of these results are doubtful; see the notes after them."], "at_300_k_w_per_m_k": 0.767, "along_x_y_and_z_at_300_k_w_per_m_k": [0.76, 0.772, 0.77], "by_temperature_w_per_m_k": {"100 K": 0.391, "150 K": 0.532, "200 K": 0.636, "250 K": 0.712, "300 K": 0.767, "400 K": 0.838, "500 K": 0.878, "600 K": 0.902}, "notes_on_the_results": {"cautions": ["In this cell, some interpolated modes away from Γ are imaginary, and are left out."]}}, "dielectric_response": {"method": "Perturbation theory in r²SCAN+rVV10 by our DFT code, on a shifted 2×2×2 mesh, with the ions' part from the harmonic modes at Γ. One soft mode can dominate that part in a cell.", "known_error": "These weren't themselves checked against measurements. In 356 oxide cells both constants were a median 2% above those of a method in VASP, whose static constant erred by about 25% against measured oxides. That one was 1.6 to 1.8 times too high for five of nine films with much La or Zr, and only 0.4 to 0.6 of the four highest measured constants, those of Nb₂O₅, SrTa₂O₆, LaLuO₃ and a bismuth borate.", "electronic_dielectric_constant": 4.36, "static_dielectric_constant": 25.1, "mean_born_charges_e": {"La": 4.38, "O": -2.54, "Ta": 5.98, "Zr": 5.34}}, "run_times": ["r²SCAN+rVV10 relaxation, perturbation theory with a field and Allen–Feldman sums in our DFT code (98 atoms): 642 s on 16 vCPUs (AMD EPYC)."]}